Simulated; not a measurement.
{"formula": "Ca3Ru2Ge4", "space_group": "C2/m", "property": "plasma frequency and Fermi velocity", "method": {"name": "r²SCAN", "program": "The DFT code and BoltzTraP2 26.3.1", "known_error": "In our tests on 28 metals, its plasma frequencies missed the measured ones by 13% in the median and were mostly too high, most of all in the magnets Fe and FeSn, at 1.7 and 2.6 times the measured."}, "notes": ["BoltzTraP2 interpolated the bands from 2664 irreducible k-points. The sums over the Fermi surface are at 300 K, without spin–orbit coupling. The plasma frequency is Drude's, unscreened. All electrons are taken to have one mean free path λ, which isn't calculated. Correlations that make electrons heavier are left out."], "structure": {"cell": {"a": 11.116, "b": 4.261, "c": 8.256, "beta": 107.56}, "sites": [["Ca", "2a", 0, 0, 0], ["Ca", "4i", 0.3853, 0, 0.3068], ["Ru", "4i", 0.3111, 0, 0.6422], ["Ge", "4i", 0.1081, 0, 0.4105], ["Ge", "4i", 0.2839, 0, 0.9216]], "relaxed_in": "r²SCAN", "starting_structure": "a calculated one, made by putting other elements into a structure from the Materials Project or the Crystallography Open Database and relaxing it with the learned potential PET-OMat"}, "values": {"plasma_frequency_eV": 2.79, "rms_fermi_velocity_1e5_m_per_s": 3.79, "resistivity_times_mean_free_path_1e-16_ohm_m2": 25.4, "lowest_plasma_frequency_eV": 1.8, "highest_plasma_frequency_eV": 3.4, "resistivity_times_mean_free_path_along_best_axis_1e-16_ohm_m2": 17.8, "resistivity_times_mean_free_path_along_worst_axis_1e-16_ohm_m2": 54.1}, "ground_state": {"method": "r²SCAN", "program": "dft", "energy_above_hull_meV_per_atom": 49, "magnetic_order": "none"}, "notes_on_the_results": {"notes": ["The plasma frequency is 3.40 eV along b, 2.92 at 21° from [10−1] and 1.80 at 3° from [101], with a root mean square of 2.79. On their own k-mesh, these sums have 0.43 states per eV and atom at the Fermi level.", "The resistivity times λ is 17.8 × 10⁻¹⁶ Ω m² along b, 23.0 at 18° from [10−1] and 54.1 along [101], with a harmonic mean of 25.4."]}, "run_times": {"this_property": ["r²SCAN single point with band energies, 8 runs (9 atoms, 240 k-points): from 12 s (bands at 134 k-points) to 33 s (bands at 1,332 k-points) on 16 vCPUs (AMD EPYC), summing to 2.8 min.", "BoltzTraP2, band interpolation and Boltzmann transport, 4 runs (9 atoms, 4 bands): from 3 s (134 irreducible k-points) to 38 s (2,664 irreducible k-points) on 4 vCPUs (AMD EPYC), summing to 50 s.", "Together these used 48 vCPU-minutes."]}}